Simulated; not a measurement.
{"film": "amorphous In₂O₃", "defect": "one added H", "series": "Added H atoms in amorphous In₂O₃, from site to site", "method": "Plane-wave PAW DFT in our DFT code, at the one k-point (¼, ¼, ¼) and at the film's own fixed lattice. r²SCAN found the structures, with the middle of a smooth cutoff at 330 eV in the searches and then at 540 eV. HSE06, DD-PBE0 and HISS are single points at those structures, at 510 eV. DD-PBE0 has 1/ε∞ = 0.243 of exact exchange, by the film's calculated ε∞, and HISS is a double range-separated hybrid. An even number of electrons was relaxed without spin, and then tested for a lower magnetic state in r²SCAN, but in the hybrids only at saddles with a narrow gap. \"HSE06, relaxed\" is no single point, but has each structure converged again in HSE06. At each charge DFT relaxed starting structures about the site, and for a full shell that stayed there a learned potential proposed more. The lowest form at the site was taken, which needn't be the lowest in the cell. Where hops were searched, it then settled, step by step, into any lower minimum that it reaches with its electrons kept, either over less than 0.2 eV or, if that minimum is no hop away, by a way no higher than its lowest hop. Values are for the settled form unless they say otherwise. H was searched throughout one sphere, of radius 3.5 Å about an O, so its forms lie at different places. At +1 it's a hydroxyl. At −1 it was searched as H⁻ on metal, and separately as a hydroxyl beside two electrons that metals trap within 4.2 Å of the H, and a level takes the lower of those in each method unless it says otherwise. That second search mostly began by drawing two metals together as the O between them made way. It had no learned potential, hops or settling, so how fast its form arises is unknown, and charge 0 wasn't started from it. A hop moves an O or H by over 1.5 Å to another site, or changes what an H is bonded to. It keeps any trapped electrons at every minimum and saddle on its way, and in r²SCAN has a barrier back of at least 0.15 eV. Its barrier is r²SCAN's highest saddle over the start, with no zero-point energy or correction for images. Where it has several, those within 0.1 eV of that one were tested too, and some lower ones, as where its prefactor is large. Its rate adds the waiting time over any of them that lengthens the wait by a quarter or more in some method. An untested one may still be the slowest. A rate is along that one way, and counts no time in any minimum but the start. A hop's end may fall further. A single hop may be undone, so these aren't the activation energies of diffusion. Climbing-image nudged elastic bands (NEBs) ran towards the likeliest neighbouring minima. A saddle was sought at each hump, and any that converged was relaxed down both sides, until saddles, or NEBs with no hump, joined the two ends, or a few rounds had run. The lowest hops found are given, with each sort of end in turn. Rates are from harmonic transition-state theory with quantum modes and no thermal expansion, times Skodje and Truhlar's tunnelling factor for a parabolic barrier. A prefactor is one saddle's rate divided by exp(−barrier/kT), so it includes the zero-point energy, which the barrier leaves out. Every method's rate has r²SCAN's prefactor, in which any other mode within 15 cm⁻¹ of zero counts as 15. The modes are the whole cell's, at the lower cutoff. Structures and charges are r²SCAN's. In, Ga and Zn count as bonded to O within 2.65, 2.35 and 2.5 Å, and to H within 2.45, 2.2 and 2.25. A bond to O is broken or made if it passes that by 0.15 Å on both sides. Coordinates are in Å from the O, the vacant site, the H or the middle of two H.", "film's_making": "The film is modelled by 7 cubic, periodic and stoichiometric cells of 180 atoms, with no surface and no hydrogen of their own. A learned potential cooled each from a melt, at 30 K/ps from 1,900 to 700 K, at no pressure. Most compositions were cooled more slowly, but those like this one then tend to crystallise. 5 more of this film's cells were dropped for beginning to crystallise. r²SCAN relaxed the cells to zero pressure, though a cube keeps a shear stress of about 1 GPa, and aged them: it put a vacancy (neutral, and +2) or a proton at each O, or a hydride beside each metal atom, relaxed, undid that and relaxed again, and kept any form that was over 0.04 eV lower with no O–O or metal–metal bond. A wider search can still find lower ones. A sputtered or ALD film isn't made so, and its structure may differ.", "known_errors": "At 34 sites r²SCAN's search was repeated with twice the effort and another seed. Of their 50 lowest barriers, 37 stayed within 0.05 eV. The rest moved by a median of 24%, and three several-fold, mostly as the defect began in another form. At the full cutoff and with opposite finite differences, 12 hops' r²SCAN prefactors moved by 0.08 of a decade (root mean square; 20%), but the harmonic approximation itself wasn't tested. Converged again in cells eight times as large, in r²SCAN at the lower cutoff, 61 barriers moved by 0.10 eV (root mean square; 12% of their mean), and most where the defect rearranges the film widely. Nine more had saddles whose filled level lay over r²SCAN's conduction edge or within 0.3 eV of it, and at least four of those ionised. Even with their electrons kept at the defect, the nine fell by 25% on average (17% in HSE06 at those structures), and two by over 75%. At the same structures, 31 r²SCAN barriers differed in VASP by 0.05 eV (root mean square; 6%). Against the RPA at the same structures, 36 barriers of defects with H were on average 12% lower in r²SCAN, and 7 to 8% in HSE06 and DD-PBE0, while HISS's scattered by 12%. For 24 of bare vacancies, the root mean square difference was 5% in HSE06 and DD-PBE0, 10% in r²SCAN and 14% in HISS. ", "lab_check": "We found no measurement of single hops in a film, or of H⁻'s, so only H⁺'s long-range diffusion was tested. For H⁺ in crystalline In₂O₃, HSE06's diffusivity at 450 °C was 6 times the measured one, within our bar of 30 times, but its activation energy was 44% (0.21 eV) too high, which misses our bar of 25%. In amorphous InGaZnO₄, HSE06's diffusivity (a geometric mean of eight cells) was off from four measured ones by a factor of 12 (from the logarithms' root mean square), within the bar of 30, being about 12 times too low at 100 °C and 19 times too high at 400. Its activation energy was 54% (0.44 eV) over the slope through those four, which misses the bar of 25%, and the other methods' were 46 to 68% over. The search was widened after the first comparison, in which HSE06 had a factor of 14 and 61%. The four are from one study, by way of a later paper's figure, of films rich in H whose ratio we took to be 1:1:1, and don't lie on one line: deuterium's slope up to 200 °C is 0.89 eV, and H's from 300 °C is 1.29. In crystalline ZnO, where we set no bar as measured slopes disagree, HSE06's diffusivity at 300 °C was about 85 times two measured ones, which traps may lower. Models of films' anneals and transistors' drift that were built on like calculations have missed their tests against measurements.", "cell": {"atoms": "In72 O108", "side_Å": 13.44, "film's_density_g/cm³": 6.77}, "site": "cell 4, site 116, an O that was chosen at random, apart from its cell's others", "charges": [{"charge": "+1", "start": {"hydrogen_is": "a hydroxyl", "hydrogen": [{"nearest_O_Å": 0.967, "next_O_Å": 2.33, "between_those_O_Å": 3.22, "nearest_O's_metals": "In at 2.16 Å (5 O), In at 2.33 Å (5 O), In at 2.34 Å (6 O)", "Bader_charge_e": 0.58}]}, "search": "16 relaxations at neighbouring places, 24 NEBs and 21 saddles", "hops": [{"hop": "the proton moves to another O", "saddles_on_the_way": 1, "H_moves_Å": [2.27], "film's_change": {"furthest_move": "O by 0.52 Å", "move_over_0.5_Å": "1 O", "bonds_broken": "2 In–O"}, "saddle": {"its_unstable_mode_moves_most": "H", "hydrogen": [{"nearest_O_Å": 1.162, "next_O_Å": 1.3, "between_those_O_Å": 2.41, "nearest_O's_metals": "In at 2.19 Å (5 O), In at 2.26 Å (6 O), In at 2.26 Å (6 O)", "Bader_charge_e": 0.61}], "atoms_within_3.5_Å_of_the_moving_H_xyz": "H 0.00 0.00 0.00; O 1.08 -0.42 -0.12; O -1.23 0.25 -0.32; In -0.22 -1.22 -1.78; In 1.80 1.11 1.38; In -2.44 -1.05 0.76; O -1.10 -2.59 -0.33; O 0.34 0.63 2.75; O 0.99 2.84 0.46; In 2.28 -2.01 0.76; O -1.02 0.14 -3.18; O 0.75 -2.60 2.01; O 1.68 -0.61 -2.92", "imaginary_wavenumber_cm⁻¹": 820}, "end": {"hydrogen_is": "a hydroxyl", "hydrogen": [{"nearest_O_Å": 0.974, "next_O_Å": 2.1, "between_those_O_Å": 2.75, "nearest_O's_metals": "In at 2.22 Å (6 O), In at 2.24 Å (6 O), In at 2.33 Å (6 O)", "Bader_charge_e": 0.57}]}, "end_over_the_start_eV": {"r²SCAN": 0.51, "HSE06": 0.49, "DD-PBE0": 0.49, "HISS": 0.51, "HSE06, relaxed": 0.5}, "barrier_eV": {"r²SCAN": 0.73, "HSE06": 0.76, "DD-PBE0": 0.76, "HISS": 0.87, "HSE06, relaxed": 0.78}, "barrier's_range_across_methods": {"eV": 0.14, "percent_of_their_mean": 18}, "zero-point_change_eV": -0.13, "rates": {"100 °C": {"prefactor_THz": 900.0, "log10_of_the_rate_per_second": {"r²SCAN": 5.1, "HSE06": 4.7, "DD-PBE0": 4.6, "HISS": 3.2, "HSE06, relaxed": 4.5}, "range_in_decades": 1.9, "H's_rate_over_D's": 4.1}, "250 °C": {"prefactor_THz": 270.0, "log10_of_the_rate_per_second": {"r²SCAN": 7.4, "HSE06": 7.1, "DD-PBE0": 7.1, "HISS": 6.0, "HSE06, relaxed": 7.0}, "range_in_decades": 1.4, "H's_rate_over_D's": 2.8}, "400 °C": {"prefactor_THz": 150.0, "log10_of_the_rate_per_second": {"r²SCAN": 8.7, "HSE06": 8.5, "DD-PBE0": 8.4, "HISS": 7.6, "HSE06, relaxed": 8.3}, "range_in_decades": 1.1, "H's_rate_over_D's": 2.3}}}, {"hop": "the proton moves to another O", "saddles_on_the_way": 4, "H_moves_Å": [2.97], "film's_change": {"furthest_move": "In by 0.94 Å", "move_over_0.5_Å": "2 In and 1 O", "bonds_broken": "2 In–O", "bonds_made": "3 In–O"}, "saddle": {"its_unstable_mode_moves_most": "H", "hydrogen": [{"nearest_O_Å": 1.195, "next_O_Å": 1.25, "between_those_O_Å": 2.4, "nearest_O's_metals": "In at 2.16 Å (6 O), In at 2.17 Å (6 O), In at 2.20 Å (6 O)", "Bader_charge_e": 0.6}], "atoms_within_3.5_Å_of_the_moving_H_xyz": "H 0.00 0.00 0.00; O 0.37 -1.07 -0.38; O -0.18 1.23 0.03; In 1.35 0.41 -1.64; In -1.88 1.09 1.32; In -1.49 -1.99 -0.98; O -2.46 -0.89 0.59; In 1.08 -2.56 1.07; O 2.85 1.09 -0.31; O 2.15 -0.99 1.97; In -1.21 2.63 -1.25; O -1.71 -0.71 -2.67; O 0.20 1.83 -2.80; O -2.86 1.78 -0.34; O -0.37 -2.04 2.68; O -0.85 1.03 3.15", "imaginary_wavenumber_cm⁻¹": 898}, "end": {"hydrogen_is": "a hydroxyl", "hydrogen": [{"nearest_O_Å": 0.98, "next_O_Å": 1.88, "between_those_O_Å": 2.65, "nearest_O's_metals": "In at 2.21 Å (6 O), In at 2.22 Å (6 O), In at 2.24 Å (6 O)", "Bader_charge_e": 0.59}]}, "end_over_the_start_eV": {"r²SCAN": 0.59, "HSE06": 0.54, "DD-PBE0": 0.55, "HISS": 0.53, "HSE06, relaxed": 0.52}, "barrier_eV": {"r²SCAN": 0.77, "HSE06": 0.69, "DD-PBE0": 0.71, "HISS": 0.68, "HSE06, relaxed": 0.67}, "barrier's_range_across_methods": {"eV": 0.11, "percent_of_their_mean": 15}, "zero-point_change_eV": -0.08, "rates": {"100 °C": {"prefactor_THz": 120.0, "log10_of_the_rate_per_second": {"r²SCAN": 3.6, "HSE06": 4.7, "DD-PBE0": 4.5, "HISS": 4.9, "HSE06, relaxed": 5.0}, "range_in_decades": 1.4, "H's_rate_over_D's": 4.3}, "250 °C": {"prefactor_THz": 41.0, "log10_of_the_rate_per_second": {"r²SCAN": 6.2, "HSE06": 6.9, "DD-PBE0": 6.8, "HISS": 7.0, "HSE06, relaxed": 7.2}, "range_in_decades": 1.0, "H's_rate_over_D's": 2.9}, "400 °C": {"prefactor_THz": 24.0, "log10_of_the_rate_per_second": {"r²SCAN": 7.6, "HSE06": 8.2, "DD-PBE0": 8.1, "HISS": 8.3, "HSE06, relaxed": 8.4}, "range_in_decades": 0.8, "H's_rate_over_D's": 2.4}}}, {"hop": "the proton moves to another O", "saddles_on_the_way": 1, "H_moves_Å": [2.73], "film's_change": {"furthest_move": "In by 0.99 Å", "move_over_0.5_Å": "1 In and 1 O", "bonds_broken": "1 In–O", "bonds_made": "1 In–O"}, "saddle": {"its_unstable_mode_moves_most": "In", "hydrogen": [{"nearest_O_Å": 1.033, "next_O_Å": 1.54, "between_those_O_Å": 2.57, "nearest_O's_metals": "In at 2.16 Å (6 O), In at 2.17 Å (6 O), In at 2.21 Å (6 O)", "Bader_charge_e": 0.62}], "moving_O's_metals": "In at 2.11 Å (6 O), In at 2.15 Å (5 O), In at 2.17 Å (6 O)", "atoms_within_3.5_Å_of_the_moving_O_xyz": "O 0.00 0.00 0.00; In 0.67 0.31 1.98; In -0.02 2.06 -0.62; In -0.94 -1.94 0.25; In 1.88 -1.43 -1.34; O 1.45 2.06 1.06; O 2.74 0.43 -1.11; O -1.92 1.64 -1.65; O 0.73 -2.90 -0.45; O -0.07 -1.95 2.31; O 2.58 -0.70 1.52; O -2.14 -1.71 -1.53; O -2.69 -1.28 1.31; H 2.90 -1.45 0.88; O -0.91 0.42 3.30; O 0.65 -1.62 -3.02", "imaginary_wavenumber_cm⁻¹": 49}, "end": {"hydrogen_is": "a hydroxyl", "hydrogen": [{"nearest_O_Å": 0.997, "next_O_Å": 1.8, "between_those_O_Å": 2.8, "nearest_O's_metals": "In at 2.21 Å (5 O), In at 2.21 Å (5 O), In at 2.23 Å (6 O)", "Bader_charge_e": 0.62}]}, "end_over_the_start_eV": {"r²SCAN": 0.64, "HSE06": 0.59, "DD-PBE0": 0.6, "HISS": 0.58, "HSE06, relaxed": 0.59}, "barrier_eV": {"r²SCAN": 0.99, "HSE06": 1.1, "DD-PBE0": 1.1, "HISS": 1.28, "HSE06, relaxed": 1.1}, "barrier's_range_across_methods": {"eV": 0.29, "percent_of_their_mean": 26}, "zero-point_change_eV": -0.06, "rates": {"100 °C": {"prefactor_THz": 26.0, "log10_of_the_rate_per_second": {"r²SCAN": 0.1, "HSE06": -1.5, "DD-PBE0": -1.4, "HISS": -3.9, "HSE06, relaxed": -1.4}, "range_in_decades": 4.0, "H's_rate_over_D's": 1.4}, "250 °C": {"prefactor_THz": 16.0, "log10_of_the_rate_per_second": {"r²SCAN": 3.7, "HSE06": 2.6, "DD-PBE0": 2.6, "HISS": 0.9, "HSE06, relaxed": 2.6}, "range_in_decades": 2.8, "H's_rate_over_D's": 1.3}, "400 °C": {"prefactor_THz": 12.0, "log10_of_the_rate_per_second": {"r²SCAN": 5.7, "HSE06": 4.8, "DD-PBE0": 4.9, "HISS": 3.5, "HSE06, relaxed": 4.9}, "range_in_decades": 2.2, "H's_rate_over_D's": 1.3}}}]}, {"charge": "−1", "start": {"hydrogen_is": "H on metal", "hydrogen": [{"nearest_O_Å": 2.434, "its_metals": "In at 1.82 Å (4 O), In at 1.86 Å (5 O)", "Bader_charge_e": -0.43}]}, "search": "22 relaxations at neighbouring places, 11 NEBs and 12 saddles", "ionising": "It can give electrons to the conduction band, as it becomes a hydroxyl. In r²SCAN the lowest such way found has its top 0.59 eV over the start. That is only an upper bound, and has no rate, since the band lies well over its true edge at this k-point. That way is lower than any hop that was found at this charge, so in r²SCAN it would probably ionise first.", "hops": [{"hop": "H moves among the metals", "saddles_on_the_way": 2, "H_moves_Å": [2.69], "film's_change": {"furthest_move": "O by 1.39 Å", "move_over_0.5_Å": "11 O and 3 In", "bonds_broken": "12 In–O", "bonds_made": "8 In–O"}, "saddle": {"its_unstable_mode_moves_most": "H", "hydrogen": [{"nearest_O_Å": 2.349, "its_metals": "In at 1.95 Å (4 O), In at 1.95 Å (4 O)", "Bader_charge_e": -0.45}], "atoms_within_3.5_Å_of_the_moving_H_xyz": "H 0.00 0.00 0.00; In -1.84 -0.21 -0.61; In 1.41 1.33 0.22; O -0.62 -1.90 -1.23; O -1.50 1.87 -0.41; O 0.83 1.12 2.11; O 2.27 0.19 -1.32; In -0.36 -2.63 0.88; O 1.52 -1.92 1.44; In 1.40 -1.70 -1.86; O -1.16 -1.52 2.54; O -1.87 0.47 -2.66; In 1.08 -0.67 3.11; O -3.33 -0.53 0.76", "imaginary_wavenumber_cm⁻¹": 47}, "end": {"hydrogen_is": "H on metal", "hydrogen": [{"nearest_O_Å": 2.464, "its_metals": "In at 1.85 Å (5 O), In at 1.94 Å (4 O)", "Bader_charge_e": -0.44}]}, "end_over_the_start_eV": {"r²SCAN": -0.23, "HSE06": -0.21, "DD-PBE0": -0.21, "HISS": -0.12, "HSE06, relaxed": -0.22}, "barrier_eV": {"r²SCAN": 0.67, "HSE06": 0.61, "DD-PBE0": 0.61, "HISS": 0.64, "HSE06, relaxed": 0.59}, "barrier's_range_across_methods": {"eV": 0.07, "percent_of_their_mean": 12}, "zero-point_change_eV": -0.02, "rates": {"100 °C": {"prefactor_THz": 31.0, "log10_of_the_rate_per_second": {"r²SCAN": 4.5, "HSE06": 5.2, "DD-PBE0": 5.2, "HISS": 4.8, "HSE06, relaxed": 5.5}, "range_in_decades": 1.0, "H's_rate_over_D's": 1.2}, "250 °C": {"prefactor_THz": 27.0, "log10_of_the_rate_per_second": {"r²SCAN": 7.0, "HSE06": 7.5, "DD-PBE0": 7.5, "HISS": 7.2, "HSE06, relaxed": 7.7}, "range_in_decades": 0.7, "H's_rate_over_D's": 1.1}, "400 °C": {"prefactor_THz": 25.0, "log10_of_the_rate_per_second": {"r²SCAN": 8.4, "HSE06": 8.8, "DD-PBE0": 8.8, "HISS": 8.6, "HSE06, relaxed": 8.9}, "range_in_decades": 0.5, "H's_rate_over_D's": 1.1}}}, {"hop": "H moves among the metals", "saddles_on_the_way": 1, "H_moves_Å": [2.96], "film's_change": {"furthest_move": "O by 1.29 Å", "move_over_0.5_Å": "5 O and 1 In", "bonds_broken": "4 In–O", "bonds_made": "5 In–O"}, "saddle": {"its_unstable_mode_moves_most": "H", "hydrogen": [{"nearest_O_Å": 2.028, "its_metals": "In at 1.68 Å (3 O), In at 1.83 Å (5 O)", "Bader_charge_e": -0.37}], "atoms_within_3.5_Å_of_the_moving_H_xyz": "H 0.00 0.00 0.00; In 0.65 -1.52 -0.26; In 0.21 1.79 -0.33; O -1.47 1.06 0.91; O 1.53 0.81 -1.80; O -0.34 -2.10 1.38; O -2.12 -1.26 -0.95; In -1.01 -0.43 2.59; O -0.98 1.70 -2.20; O 2.12 1.96 0.67; O 2.72 -1.21 0.39; O 0.92 0.04 3.22; In -1.96 -0.22 -2.77; O 1.28 -2.61 -1.85; In -3.43 -0.06 0.26; In 3.32 0.62 -0.73", "imaginary_wavenumber_cm⁻¹": 394}, "end": {"hydrogen_is": "H on metal", "hydrogen": [{"nearest_O_Å": 2.328, "its_metals": "In at 1.87 Å (5 O), In at 1.95 Å (5 O)", "Bader_charge_e": -0.45}]}, "end_over_the_start_eV": {"r²SCAN": 0.43, "HSE06": 0.52, "DD-PBE0": 0.52, "HISS": 0.72, "HSE06, relaxed": 0.5}, "barrier_eV": {"r²SCAN": 0.78, "HSE06": 0.76, "DD-PBE0": 0.76, "HISS": 0.81, "HSE06, relaxed": 0.75}, "barrier's_range_across_methods": {"eV": 0.06, "percent_of_their_mean": 7}, "zero-point_change_eV": -0.02, "rates": {"100 °C": {"prefactor_THz": 56.0, "log10_of_the_rate_per_second": {"r²SCAN": 3.3, "HSE06": 3.5, "DD-PBE0": 3.5, "HISS": 2.8, "HSE06, relaxed": 3.6}, "range_in_decades": 0.8, "H's_rate_over_D's": 1.2}, "250 °C": {"prefactor_THz": 61.0, "log10_of_the_rate_per_second": {"r²SCAN": 6.3, "HSE06": 6.4, "DD-PBE0": 6.5, "HISS": 6.0, "HSE06, relaxed": 6.5}, "range_in_decades": 0.5, "H's_rate_over_D's": 1.2}, "400 °C": {"prefactor_THz": 65.0, "log10_of_the_rate_per_second": {"r²SCAN": 8.0, "HSE06": 8.1, "DD-PBE0": 8.1, "HISS": 7.7, "HSE06, relaxed": 8.2}, "range_in_decades": 0.4, "H's_rate_over_D's": 1.2}}}]}], "note_on_the_runs": "A run of rough relaxations has up to four, with the time of all and the steps of the longest.", "run_times": ["rough r²SCAN relaxations of a search, in our DFT code, 10 runs (181 atoms): 186 to 678 s each on 8 vCPUs (AMD EPYC).", "rough r²SCAN bands, with their saddles and descents, in our DFT code, 35 runs (181 atoms): 195 to 2,034 s each on 8 vCPUs (AMD EPYC, Intel Xeon).", "r²SCAN saddle search and single point, in our DFT code, 6 runs (181 atoms): 422 to 652 s each on 8 vCPUs (AMD EPYC).", "single points in HSE06, DD-PBE0, HISS, with the search for lower states, in our DFT code, 10 runs (181 atoms): 38 to 53 s each on one H200.", "HSE06 saddle search and single point, in our DFT code, 5 runs (181 atoms): 30 to 41 s each on one H200.", "r²SCAN relaxation and single point, in our DFT code, 5 runs (181 atoms): 309 to 419 s each on 8 vCPUs (AMD EPYC).", "HSE06 relaxation and single point, in our DFT code, 5 runs (181 atoms): 21 to 32 s each on one H200.", "the whole cell's rough r²SCAN force constants, by finite differences, in our DFT code, 7 runs (181 atoms): 225 to 261 s each on one H200.", "the whole cell's rough r²SCAN force constants, by finite differences, in our DFT code (181 atoms): 289 s on one H100.", "single points in r²SCAN, HSE06, DD-PBE0, HISS, with the search for lower states, in our DFT code, 2 runs (181 atoms): 50 to 68 s each on one H100."]}